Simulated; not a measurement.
{"material": "amorphous Ta₅₂Al₂₅La₂₃ oxide", "family": "optical oxide films and glasses", "design": {"base": "Ta", "second": "La", "second_percent": 23, "third": "Al", "third_percent": 25, "fourth": null, "fourth_percent": 0}, "nominal_atomic_percent": {"Al": 8.28, "La": 7.62, "O": 66.89, "Ta": 17.22}, "method": "One cell of this glass, which learned potentials quenched from the melt and DFT then relaxed. One cell's values scatter about the glass's. Springs kept the hot anions from pairing. So fast a quench leaves more disorder than a real glass has, and the composition may really crystallise or unmix. VASP then calculated the cells in r²SCAN+rVV10 at one k-point, without spin. A cell counts as relaxed if no force is over 0.15 eV/Å. A learned potential proposes how the ions follow a strain or a field, and directions in which it slides are pinned. That can leave one cell's modulus a fifth too high. The moduli are Voigt's averages, an upper bound. Neighbours are counted within 1.32 times the cation's usual distance to its three nearest anions, and their means are over the cations. The mean bond length averages each kind of bond's median. The formation energy is from the elements' crystals and molecules, whose runs had their own cutoff and k-meshes, with no correction. The electrons' responses are plain r²SCAN's. The spectrum is of independent electrons on a finer mesh, with the empty bands raised by HSE06's shift. Tauc's line is fitted where α is 30,000 to 200,000 per cm, and no gap is given where it ends well below the cells' lowest transitions. The index is at 633 nm, from ε∞ in a finite field, with that spectrum's dispersion.", "check_against_measurements": {"summary": "Against measurements on dense films and bulk glasses of oxides and oxynitrides, this method's mean error, and its root-mean-square error in a change, were: density 1% low and 5% (45 cases); Young's modulus 18% low and 21% (29 cases); index 1% high and 3% (34 cases); dielectric constant κ 3% low and 37% (76 cases); Tauc gap 13% low and 23% (31 cases, and 1 with no value). Over amorphous materials of all sorts, they were 1% high and 2% for 50 bond lengths, and 1% high and 13% for 53 coordination numbers. No formation energy or thermal conductivity was compared.", "properties": {"density": {"bar": "met", "least_change_taken_as_resolved": "12%"}, "Young's modulus": {"bar": "missed, with an error in a change of 21% (23% among films), against a bar of 11% and 64% for predicting no change", "least_change_taken_as_resolved": "26%"}, "refractive index": {"bar": "missed, with an error in a change of 4.1% among films, against a bar of 3.5% and 19% for predicting no change", "least_change_taken_as_resolved": "7%"}, "dielectric constant κ": {"bar": "missed, with an error in a change of 37% (45% among films), against a bar of 15% and 90% for predicting no change", "least_change_taken_as_resolved": "57%"}, "Tauc gap": {"bar": "missed, with an error in a change of 23%, against a bar of 9% and 39% for predicting no change", "least_change_taken_as_resolved": "26%"}, "mean bond length": {"bar": "missed, with an error in a change of 2.7% among films, against a bar of 2% and 22% for predicting no change", "least_change_taken_as_resolved": "4%"}, "mean coordination number": {"bar": "missed, with an error in a change of 13% (15% among films), against a bar of 10% and 69% for predicting no change", "least_change_taken_as_resolved": "17%"}}}, "atoms_in_the_cell": {"Al": 9, "La": 8, "O": 68, "Ta": 17}, "density_g_per_cm3": 6.745, "youngs_modulus_gpa": 98.277, "mean_coordination": 5.912, "mean_bond_length_angstrom": 2.118, "formation_energy_ev_per_atom": -3.291, "static_dielectric_constant": 18.966, "refractive_index": 2.017, "tauc_gap_ev": 4.94, "bulk_modulus_gpa": 96.206, "shear_modulus_gpa": 36.953, "electronic_dielectric_constant": 3.934, "hse06_gap_between_levels_at_gamma_ev": 4.743, "failures": [], "structure_from_the_learned_potential": {"cubic_cell_side_angstrom": 11.13, "positions_angstrom": {"Al": [[7.568, 11.026, 10.689], [6.371, 1.941, 9.057], [5.353, 3.196, 3.491], [7.898, 3.798, 1.785], [9.378, 3.052, 4.428], [7.152, 2.088, 6.064], [4.742, 6.488, 8.19], [9.933, 4.932, 10.896], [2.847, 4.678, 8.247]], "La": [[1.45, 2.827, 1.206], [7.598, 5.713, 6.052], [0.427, 10.618, 10.411], [0.305, 10.876, 4.544], [1.811, 6.709, 10.487], [4.434, 4.835, 0.838], [3.697, 1.033, 7.361], [4.809, 8.692, 5.295]], "O": [[7.893, 7.302, 9.297], [7.153, 7.572, 4.518], [7.703, 0.754, 9.163], [6.433, 0.679, 0.665], [10.658, 10.27, 6.7], [6.316, 5.424, 8.187], [1.766, 1.759, 3.499], [4.44, 0.05, 5.251], [10.424, 6.667, 10.523], [9.89, 6.671, 7.49], [3.422, 2.96, 5.53], [5.285, 10.111, 7.512], [2.343, 3.002, 8.26], [2.821, 0.166, 1.047], [2.174, 10.481, 8.29], [6.193, 6.279, 0.014], [0.929, 6.273, 3.339], [5.898, 7.523, 7.011], [3.468, 6.817, 4.608], [10.986, 8.626, 4.382], [9.23, 10.038, 2.976], [2.189, 4.966, 0.71], [6.83, 10.105, 3.987], [3.744, 2.642, 0.414], [8.298, 0.789, 6.423], [10.668, 4.79, 1.48], [1.098, 7.225, 6.268], [1.711, 4.797, 5.569], [3.778, 5.525, 9.491], [9.242, 7.099, 2.783], [0.62, 8.258, 8.837], [5.187, 7.821, 9.418], [10.429, 1.129, 8.608], [6.222, 3.865, 2.144], [9.654, 9.598, 9.267], [9.579, 1.377, 3.9], [10.011, 5.68, 5.191], [10.945, 3.689, 7.236], [1.325, 1.566, 10.196], [6.835, 9.501, 10.164], [2.132, 8.96, 3.032], [0.078, 0.687, 1.623], [8.307, 4.873, 0.488], [11.05, 3.615, 4.119], [9.08, 10.842, 0.383], [1.143, 1.426, 6.138], [4.049, 7.618, 1.006], [6.943, 8.478, 1.624], [8.966, 4.823, 9.249], [2.272, 9.35, 5.615], [5.978, 2.16, 7.361], [3.946, 5.292, 6.994], [1.306, 5.546, 8.332], [5.652, 4.631, 4.901], [3.764, 4.163, 3.254], [3.321, 7.805, 7.792], [8.043, 9.355, 7.378], [6.509, 3.424, 10.025], [4.626, 9.887, 0.198], [6.307, 1.956, 4.476], [8.658, 2.254, 1.481], [4.859, 1.131, 9.65], [8.288, 3.397, 5.777], [8.697, 4.291, 3.304], [4.788, 1.579, 2.524], [4.504, 9.942, 2.863], [11.092, 3.724, 10.235], [1.696, 8.911, 0.317]], "Ta": [[4.559, 0.95, 0.421], [5.437, 0.243, 3.738], [7.983, 8.578, 3.164], [0.48, 2.623, 8.831], [9.432, 0.653, 2.026], [1.441, 7.77, 4.392], [0.171, 5.49, 6.695], [9.238, 10.933, 7.664], [1.849, 8.827, 7.471], [5.701, 8.169, 0.119], [9.713, 7.672, 9.075], [6.446, 8.939, 8.26], [3.125, 9.435, 1.459], [10.288, 5.564, 3.155], [3.785, 4.964, 5.052], [1.556, 2.797, 4.99], [7.253, 5.154, 9.809]]}}, "structure_relaxed_by_dft": {"cubic_cell_side_angstrom": 11.075, "positions_angstrom": {"Al": [[7.539, 10.97, 10.678], [6.339, 1.928, 9.018], [5.317, 3.187, 3.474], [7.847, 3.796, 1.76], [9.343, 3.069, 4.389], [7.151, 2.024, 6.031], [4.696, 6.504, 8.123], [9.846, 4.892, 10.765], [2.859, 4.67, 8.191]], "La": [[1.454, 2.823, 1.327], [7.542, 5.661, 5.984], [0.464, 10.588, 10.447], [0.38, 10.833, 4.537], [1.712, 6.637, 10.458], [4.421, 4.779, 0.778], [3.699, 1.024, 7.321], [4.785, 8.687, 5.285]], "O": [[7.831, 7.201, 9.263], [7.115, 7.526, 4.505], [7.678, 0.753, 9.151], [6.396, 0.639, 0.731], [10.712, 10.17, 6.769], [6.23, 5.381, 8.111], [1.644, 1.775, 3.65], [4.42, 0.063, 5.22], [10.298, 6.629, 10.395], [9.82, 6.601, 7.456], [3.34, 2.993, 5.542], [5.381, 10.103, 7.445], [2.428, 2.989, 8.237], [2.766, 0.137, 1.022], [2.217, 10.429, 8.349], [6.156, 6.247, 0.017], [0.93, 6.312, 3.197], [5.883, 7.494, 6.967], [3.442, 6.839, 4.534], [10.882, 8.56, 4.428], [9.216, 9.995, 3.023], [2.175, 4.934, 0.729], [6.805, 10.055, 3.975], [3.679, 2.607, 0.395], [8.246, 0.683, 6.402], [10.598, 4.75, 1.393], [1.1, 7.199, 6.24], [1.696, 4.872, 5.428], [3.736, 5.547, 9.438], [9.202, 7.049, 2.741], [0.577, 8.208, 8.779], [5.175, 7.805, 9.355], [10.364, 1.195, 8.531], [6.171, 3.823, 2.105], [9.626, 9.634, 9.318], [9.568, 1.384, 3.937], [9.958, 5.666, 5.138], [0.046, 3.551, 6.886], [1.322, 1.59, 10.14], [6.827, 9.444, 10.134], [2.011, 9.049, 3.048], [0.096, 0.699, 1.649], [8.242, 4.849, 0.444], [10.992, 3.665, 3.992], [9.035, 10.772, 0.442], [1.263, 1.314, 6.257], [4.018, 7.578, 1.025], [6.921, 8.439, 1.627], [8.869, 4.678, 9.132], [2.253, 9.336, 5.595], [5.975, 2.149, 7.319], [3.897, 5.324, 6.918], [1.265, 5.442, 8.269], [5.605, 4.588, 4.846], [3.715, 4.122, 3.209], [3.303, 7.806, 7.726], [8.174, 9.148, 7.437], [6.375, 3.41, 9.992], [4.586, 9.836, 0.199], [6.294, 1.941, 4.439], [8.618, 2.255, 1.491], [4.852, 1.091, 9.606], [8.276, 3.35, 5.766], [8.613, 4.294, 3.286], [4.715, 1.57, 2.502], [4.459, 9.854, 2.872], [11.061, 3.772, 10.091], [1.643, 8.814, 0.347]], "Ta": [[4.519, 0.919, 0.424], [5.422, 0.246, 3.699], [7.981, 8.519, 3.164], [0.548, 2.623, 8.755], [9.387, 0.657, 2.065], [1.416, 7.748, 4.35], [0.163, 5.516, 6.628], [9.256, 10.87, 7.674], [1.816, 8.843, 7.448], [5.683, 8.129, 0.134], [9.622, 7.714, 8.981], [6.469, 8.879, 8.231], [3.09, 9.352, 1.477], [10.273, 5.503, 3.089], [3.723, 4.974, 4.969], [1.456, 2.824, 5.167], [7.183, 5.123, 9.722]]}}, "run_times": ["melt and quench on the learned potential PET-MAD-S 1.6 (with VASP's single points, to correct its pressure), 6 runs (97 to 103 atoms): 9,987 to 12,573 s each on 4 vCPUs (AMD EPYC).", "r²SCAN+rVV10 relaxation in VASP, 6 runs (97 to 103 atoms): 736 to 4,932 s each on 16 vCPUs (AMD EPYC).", "r²SCAN response to a field in VASP, 4 runs (97 to 103 atoms): 1,319 to 4,199 s each on 16 vCPUs (AMD EPYC, Intel Xeon).", "r²SCAN response to a field in VASP (again, by damped steps, as the Born charges had missed their sum rule) (97 atoms): 3,739 s on 16 vCPUs (AMD EPYC).", "r²SCAN+rVV10 force constants in VASP, 4 runs (97 to 103 atoms): 687 to 976 s each on 16 vCPUs (AMD EPYC, Intel Xeon).", "r²SCAN+rVV10 elastic constants in VASP, 6 runs (97 to 103 atoms): 1,034 to 3,393 s each on 16 vCPUs (AMD EPYC, Intel Xeon).", "HSE06 levels in VASP, 4 runs (97 to 103 atoms): 215 to 489 s each on 16 vCPUs (AMD EPYC, Intel Xeon).", "r²SCAN optical spectrum in VASP, 4 runs (97 to 103 atoms): 579 to 1,358 s each on 16 vCPUs (AMD EPYC, Intel Xeon)."]}